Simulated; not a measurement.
{"formula": "Ru2MnGe", "space_group": "Fm-3m", "property": "relaxed structure and ground state", "method": {"name": "PBE", "program": "dft", "in_general": "The crystal is relaxed with density functional theory in a plane-wave PAW code, using PBE, a GGA functional, with spin. DFT starts from a learned potential's guess (PET-MAD or PET-OMat) where that lies near the starting structure, and from the starting structure too where the guess goes far. A few collinear magnetic orders are tried wherever a moment survives, and the relaxation keeps the starting symmetry unless such an order lowers it. All this is at 0 K, for perfectly ordered crystals, without zero-point energy, spin–orbit coupling, a Hubbard U or long-range dispersion forces."}, "caution": "Some of these results are doubtful; see the notes after them.", "structure": {"cell": {"a": 6.001}, "sites": [["Ru", "8c", 0.25, 0.25, 0.25], ["Mn", "4a", 0, 0, 0], ["Ge", "4b", 0.5, 0.5, 0.5]], "relaxed_in": "PBE", "starting_structure": "a calculated one from the Materials Cloud three-dimensional crystals database, as copied in the data set Massive Atomic Diversity", "before_relaxation": {"space_group": "Fm-3m", "cell": {"a": 5.924}, "sites": [["Ru", "8c", 0.25, 0.25, 0.25], ["Mn", "4a", 0, 0, 0], ["Ge", "4b", 0.5, 0.5, 0.5]]}}, "values": {"volume_Å3_per_atom": 13.5, "density_g_per_cm3": 10.14, "formation_energy_eV_per_atom": -0.243, "band_gap_eV": 0.0, "magnetic_order": "antiferromagnetic", "net_spin_moment_μB_per_formula_unit": 0.0, "largest_atomic_spin_moment_μB": 3.02}, "notes_on_the_results": {"notes": ["Relaxed Ru₂MnGe: space group Fm-3m, 4 atoms in the primitive cell, 13.50 Å³ per atom, 10.14 g/cm³", "Neighbours: Ru has 4 Mn at 2.60 Å, 4 Ge at 2.60 Å and 6 Ru at 3.00 Å. Mn has 8 Ru at 2.60 Å and 6 Ge at 3.00 Å. Ge has 8 Ru at 2.60 Å and 6 Mn at 3.00 Å.", "Formation energy: −0.243 eV per atom, from hcp Ru (space group P6_3/mmc), α-Mn (space group I-43m, taken as ferrimagnetic, unlike the real metal) and Ge (space group Fd-3m).", "Magnetism: antiferromagnetic, with no net moment. Spins are opposed in half of the Mn–Mn pairs at 4.24 Å and in all at 6.00 Å. The spins form alternating (111) layers, 3.5 Å apart. The moments within atomic spheres, whose radii are about 0.4 of each atom's shortest bond and so grow with it, are Ru ±0.07, Mn ±3.02 μB.", "This is the lowest state found from five collinear starts. On the structure relaxed from parallel spins, rougher runs with fewer k-points give the states these energies in meV per Mn, by the share of Mn–Mn pairs that are opposed: this order (half at 4.24 Å and all at 6.00 Å), −31; parallel, 0; 2/3 at 4.24 Å and none at 6.00 Å, +50; 2/3 at 4.24 Å and 1/3 at 6.00 Å, +69. With each relaxed and with the full k-points, this state lies 32 meV per Mn below parallel spins. The list leaves out the state without moments, which lies at +1147.", "This order shifts atoms by up to 0.01 Å, which is averaged out in the structure above.", "Band gap (PBE): none, so it is a metal. The density of states at the Fermi level, averaged over about 0.1 eV, is 0.64 per eV per atom."]}, "run_times": {"this_calculation": ["PBE single point, 9 runs: from 3 s (4 atoms, 6×6×6 k-mesh, spin-polarised) to 13 s (16 atoms, 216 k-points, spin-polarised, light settings) on 4 vCPUs (AMD EPYC), summing to 61 s.", "PBE relaxation, 2 runs (4 atoms, spin-polarised): 6 s (9×9×9 k-mesh, 5 steps) and 10 s (16×16×16 k-mesh, 2 steps) on 4 vCPUs (AMD EPYC).", "PBE relaxation (8 atoms, 392 k-points, spin-polarised, 4 steps): 9 s on 16 vCPUs (Intel Xeon).", "PBE single point with band energies (8 atoms, 864 k-points, bands at 213 k-points, spin-polarised): 13 s on 16 vCPUs (Intel Xeon).", "Together these used 11 vCPU-minutes."]}}